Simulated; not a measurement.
{"formula": "ScZrAu", "space_group": "Pnma", "property": "Bader charges", "method": {"name": "r²SCAN, with Bader's analysis of the density", "program": "our DFT code", "known_error": "In our tests on over 100 crystals, our DFT code's and VASP's mean charges of an element differed by 0.01 e in the median, and by about 0.3 e at most, in perchlorates, where our DFT code's match a calculation with all the electrons."}, "notes": ["A Bader charge is not an oxidation state: in a salt it's usually smaller, and in an alloy it also counts how the atoms share the space.", "Our own script averages the atoms' charges, and gives any maximum of the density on a bond between two like atoms of a non-metal or metalloid to those atoms.", "Electrons between the atoms, as in an electride, count as an atom's unless the density has a maximum there.", "The values leave out spin–orbit coupling."], "values": {"mean_charges_e": {"Sc": 1.47, "Zr": 1.39, "Au": -2.86}, "mean_basin_volumes_Å3": {"Sc": 12.7, "Zr": 16.6, "Au": 34.8}}, "structure": {"cell": {"a": 6.586, "b": 4.71, "c": 8.266}, "sites": [["Sc", "4c", 0.0114, 0.25, 0.195], ["Zr", "4c", 0.1743, 0.25, 0.5822], ["Au", "4c", 0.252, 0.25, 0.9085]], "relaxed_in": "r²SCAN", "starting_structure": "a calculated one from the Alexandria database"}, "ground_state": {"method": "r²SCAN", "program": "our DFT code", "energy_above_hull_meV_per_atom": 57, "magnetic_order": "none"}, "run_times": {"this_property": ["Our DFT code, r²SCAN single point with Bader charges (12 atoms, 360 k-points): 25 s on 16 vCPUs (Intel Xeon)."]}}